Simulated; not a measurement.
{"formula": "CaBiTi(PO4)3", "space_group": "R3c", "property": "refractive index and optical absorption", "method": {"name": "r²SCAN by independent particles, moved to HSE06's gap, without excitons, local fields, phonons or spin–orbit coupling", "program": "dft", "known_error": "In our tests on 54 crystals with direct gaps over 1.2 eV, it missed the refractive index measured below the gap by 3% on average, while Abbe numbers were about a quarter too high, and absorption near the edge was often only half the measured."}, "notes": ["If p, d or f levels of Bi form a band edge, spin–orbit coupling mixes them, which can brighten a weak or forbidden transition, though not one that parity forbids, and can shrink the spread between polarisations.", "The onsets share the error of HSE06's gap. In our tests on 25 oxides of early transition metals to which it gave 2 to 4 eV, HSE06 missed the measured gap, mostly an edge of absorption, by 0.4 eV on average, and was usually too wide.", "The remaining notes are on the crystal's structure and ground state.", "The gap in r²SCAN is typically 20 to 30% too narrow, by our tests."], "caution": "The crystal's structure or ground state is in some doubt; see the notes after the results.", "values": {"refractive_index_at_long_wavelengths": 1.87, "electronic_permittivity": 3.48, "refractive_index_at_589_nm": 1.93, "refractive_index_at_589_nm_by_polarisation": {"across c": 1.92, "along c": 1.95}, "birefringence_at_long_wavelengths": 0.015, "birefringence_at_589_nm": 0.025, "abbe_number": 15, "onset_of_direct_absorption_at_1_per_μm_eV": 2.88, "onset_above_band_gap_eV": 0.11, "onset_of_direct_absorption_at_10_per_μm_eV": 4.27, "direct_absorption_at_589_nm_per_μm": 0, "efficiency_of_an_ideal_solar_cell_0.5_μm_thick_by_direct_absorption_percent": 5.9}, "structure": {"cell": {"a": 8.903, "c": 20.926}, "sites": [["Ca", "6a", 0, 0, 0.0086], ["Bi", "6a", 0, 0, 0.1725], ["Ti", "6a", 0, 0, 0.3504], ["P", "18b", 0.0192, 0.35, 0.4172], ["O", "18b", 0.0164, 0.1748, 0.4206], ["O", "18b", 0.0696, 0.4209, 0.3504], ["O", "18b", 0.1543, 0.4938, 0.7612], ["O", "18b", 0.1549, 0.4757, 0.4685]], "relaxed_in": "r²SCAN", "starting_structure": "a calculated one from the Materials Project"}, "ground_state": {"method": "r²SCAN", "program": "dft", "energy_above_hull_meV_per_atom": 93, "magnetic_order": "none"}, "notes_on_the_results": {"notes": ["Every transition is moved up by 0.94 eV, which makes the least direct gap 2.78 eV, as in HSE06. That is also its band gap, to within 0.02 eV.", "The transition across r²SCAN's least direct gap, at Γ, is weak: its Kane energy 2|p|²/m is 0.04 eV, as a mean over polarisations (0.00 across c and 0.11 along c). That is summed over the 3 transitions within about 0.03 eV of the lowest. The first transition at that point whose mean Kane energy is 1 eV or more lies 2.98 eV higher.", "Some polarisation reaches 1 per μm at 2.81 eV, and at 3.07 eV all of them do, a spread of 0.26 eV. By axis, it is first reached at 3.07 eV across c and 2.81 eV along c.", "Up to 10 eV, the mean ε₂, smoothed, has 6 peaks, of which the lowest in energy and the most prominent are 0.46 at 3.2 eV, 4.0 at 4.5 eV, 2.6 at 6.5 eV and 3.2 at 7.2 eV.", "The mean indices, the absorption, its onsets and the efficiency are from n and k averaged over the three principal polarisations, whose permittivities are the eigenvalues of the complex tensor. The electronic permittivity is the mean of those eigenvalues in the static limit, and so needn't be the mean index squared.", "Sunlight (AM1.5G) offers 3.3 mA/cm² above the band gap of 2.77 eV, of which a film 500 nm thick on a mirror, with no reflection at its front, absorbs 2.6. With only the radiative loss of a perfect absorber with that gap, a film's efficiency would be 5.9%.", "The remaining notes are on the crystal's structure and ground state.", "The crystal's relaxation moved far from the starting structure."]}, "run_times": {"this_property": ["HSE06 single point with band energies (36 atoms, 3×3×3 k-mesh, bands at 2 k-points): 2.9 min on 16 vCPUs (AMD EPYC).", "r²SCAN single point with independent-particle optics, 2 runs (36 atoms, 50 k-points): 63 s (1 k-point for the optics, 71 empty bands) and 26 min (124 empty bands) on 4 vCPUs (AMD EPYC).", "Together these used 2.5 vCPU-hours."]}}